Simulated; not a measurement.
{"formula": "Zr4W2Ga3C3", "space_group": "C2/c", "property": "plasma frequency and Fermi velocity", "method": {"name": "r²SCAN", "program": "The DFT code and BoltzTraP2 26.3.1", "known_error": "In our tests on 28 metals, its plasma frequencies missed the measured ones by 13% in the median and were mostly too high, most of all in the magnets Fe and FeSn, at 1.7 and 2.6 times the measured."}, "notes": ["BoltzTraP2 interpolated the bands from 1214 irreducible k-points. The sums over the Fermi surface are at 300 K, without spin–orbit coupling. The plasma frequency is Drude's, unscreened. All electrons are taken to have one mean free path λ, which isn't calculated. Correlations that make electrons heavier are left out."], "structure": {"cell": {"a": 9.664, "b": 5.593, "c": 13.923, "beta": 103.58}, "sites": [["Zr", "8f", 0.1164, 0.0781, 0.0982], ["Zr", "8f", 0.2141, 0.087, 0.4017], ["W", "8f", 0.0614, 0.4127, 0.9208], ["Ga", "4e", 0, 0.8592, 0.25], ["Ga", "8f", 0.1384, 0.4469, 0.2481], ["C", "4c", 0.25, 0.25, 0], ["C", "8f", 0.0809, 0.2568, 0.5001]], "relaxed_in": "r²SCAN", "starting_structure": "a calculated one from the Open Quantum Materials Database"}, "values": {"plasma_frequency_eV": 2.52, "rms_fermi_velocity_1e5_m_per_s": 3.55, "resistivity_times_mean_free_path_1e-16_ohm_m2": 29.5, "lowest_plasma_frequency_eV": 1.8, "highest_plasma_frequency_eV": 3.02, "resistivity_times_mean_free_path_along_best_axis_1e-16_ohm_m2": 21.4, "resistivity_times_mean_free_path_along_worst_axis_1e-16_ohm_m2": 51.6}, "ground_state": {"method": "r²SCAN", "program": "dft", "energy_above_hull_meV_per_atom": 22, "magnetic_order": "none"}, "notes_on_the_results": {"notes": ["The plasma frequency is 3.02 eV at 2° from a, 2.59 along b and 1.80 at 2° from the normal to the ab plane, with a root mean square of 2.52. On their own k-mesh, these sums have 0.29 states per eV and atom at the Fermi level.", "The resistivity times λ is 21.4 × 10⁻¹⁶ Ω m² along a, 28.0 along b and 51.6 normal to the ab plane, with a harmonic mean of 29.5."]}, "run_times": {"this_property": ["r²SCAN single point with band energies, 8 runs (24 atoms, 144 k-points): from 28 s (bands at 70 k-points) to 2.1 min (bands at 607 k-points) on 16 vCPUs, summing to 9.3 min.", "BoltzTraP2, band interpolation and Boltzmann transport, 4 runs (24 atoms): from 3 s (9 bands, 70 irreducible k-points) to 11 s (10 bands, 1,214 irreducible k-points) on 4 vCPUs (AMD EPYC), summing to 22 s.", "Together these used 2.5 vCPU-hours."]}}